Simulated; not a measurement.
{"formula": "ScCrRh6", "space_group": "P4/mmm", "property": "magnetic ground state among collinear orders", "method": {"name": "r²SCAN", "program": "dft", "known_error": "On metals of V to Ni other than oxides and halides in our tests, it told rightly whether a magnet has a net moment or is an antiferromagnet in 82 of 96, made strong magnets' net moments 14% too large on average, and gave moments to 13 of 22 that have no magnetic order. Its competing phases and elements may have used any of our builds. Put on one zero, their energies agreed within 0.13 meV per atom in nine of ten, but about one magnetic run in fifty ended in another state."}, "notes": ["The moments are spins alone, and a site's is that within a sphere whose radius is about 0.4 of its atom's shortest bond.", "r²SCAN puts the magnetic metals Cr, Fe and Co too low in energy beside many of their compounds, so one that has been made can seem unstable, most of all where that element is among its competing phases.", "Plain r²SCAN's moments in the antiferromagnetic metals that we tested were about right where the measured ones are large, but 1 to 2 μB too high where those are about 2 μB or less. Plain r²SCAN also gives moments, small or large, to many metals that have no magnetic order."], "caution": "Some of these results are doubtful; see the notes after them.", "structure": {"cell": {"a": 5.444, "c": 3.827}, "sites": [["Sc", "1a", 0, 0, 0], ["Cr", "1c", 0.5, 0.5, 0], ["Rh", "2f", 0, 0.5, 0], ["Rh", "4k", 0.259, 0.259, 0.5]], "relaxed_in": "r²SCAN", "starting_structure": "a calculated one from the Alexandria database"}, "values": {"magnetic_order": "antiferromagnetic", "kind_of_order_is_decided_in_this_method": true, "net_moment_μB_per_formula_unit": 0.0, "site_moments_μB": {"Sc": [0.08, -0.08], "Cr": [2.64, -2.64]}, "list_of_orders": [{"order": "the ground state's order (spins opposed in all of the Cr–Cr pairs at 3.83 Å and none at 5.44 Å)", "energy_meV_per_magnetic_atom": -109}, {"order": "spins opposed in all of the Cr–Cr pairs at 3.83 Å and half at 5.44 Å", "energy_meV_per_magnetic_atom": -32}, {"order": "spins opposed in none of the Cr–Cr pairs at 3.83 Å and all at 5.44 Å", "energy_meV_per_magnetic_atom": -19.8}, {"order": "parallel spins", "energy_meV_per_magnetic_atom": 0}]}, "ground_state": {"method": "r²SCAN", "program": "dft", "energy_above_hull_meV_per_atom": 17}, "notes_on_the_results": {"notes": ["By their coarse meshes of k-points, the list's energies can be several meV off.", "Spins are opposed in all of the Cr–Cr pairs at 3.83 Å and in none at 5.44 Å. The spins form alternating (001) layers, 3.8 Å apart.", "This is the lowest state found from seven collinear starts. The list's distances and energies, per Cr, are from rougher runs with fewer k-points, on the structure relaxed from parallel spins. With the two compared states relaxed and with the full k-points, this state lies 110 meV per Cr below parallel spins. The list leaves out further states, from +14.9 up."]}}